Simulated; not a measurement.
{"formula": "MnNpBr6", "space_group": "R-3", "property": "band gap", "method": {"name": "HSE06, without phonons or spin–orbit coupling", "program": "dft", "known_error": "We have no test on such magnets, and in our tests on four magnetic dioxides of actinides HSE06 missed the measured gap by 0.3 eV on average."}, "notes": ["The least direct gap is taken within one spin.", "Spin–orbit coupling, which is left out, splits a partly filled f shell, and may change this gap markedly.", "Coordinates of k are in the reciprocal axes of the conventional cell.", "The remaining notes are on the crystal's structure and ground state.", "A partly filled 5f shell has several states in r²SCAN, and a calculation can end in one that is up to 0.1 eV per atom above the lowest, with another gap and another ranking of the magnetic orders.", "The ground state's moments on neptunium are the spins alone, without the orbital moments that spin–orbit coupling brings. The real moments on neptunium, and their order, may be quite different, or they may vanish.", "r²SCAN puts the filled 5f levels of neptunium too high and the empty ones too low, so the real gap may be much wider than r²SCAN's, as it was by 1.5 to 2 eV in our tests of three dioxides.", "r²SCAN+U+rVV10 can choose the wrong magnetic order, or give one to a crystal that really has none."], "values": {"band_gap_eV": 2.43, "gap_type": "indirect", "valence_top_at": "zone-boundary point k = (0.5, 0, 0.5)", "conduction_bottom_at": "zone-boundary point k = (0, 0, 1.5)", "least_direct_gap_eV": 2.48, "least_direct_gap_at": "zone-boundary point k = (0.5, 0, 0.5)", "band_gap_with_spin_orbit_eV": null, "sizes_of_the_largest_moments_within_atomic_spheres_μB": {"Mn": 4.55, "Np": 3.03}}, "structure": {"cell": {"a": 6.7, "c": 18.705}, "sites": [["Mn", "3a", 0, 0, 0], ["Np", "3b", 0, 0, 0.5], ["Br", "18f", 0.0053, 0.335, 0.7481]], "relaxed_in": "r²SCAN+U+rVV10 (U = 1.7 eV on Mn)", "starting_structure": "a calculated one from the Alexandria database"}, "ground_state": {"method": "r²SCAN+U+rVV10", "program": "dft", "energy_above_hull_meV_per_atom": 12, "band_gap_eV": 1.28, "band_gap_with_spin_orbit_eV": 1.28, "magnetic_order": "ferromagnetic"}, "notes_on_the_results": {"notes": ["Both edges belong to the majority spin.", "HSE06 with spin–orbit coupling isn't set up here for magnets. The change that the coupling makes in r²SCAN+U+rVV10 would leave a gap of 2.43 eV, but what it does to this partly filled shell there needn't hold in HSE06."]}, "run_times": {"this_property": ["HSE06 single point with band energies, 2 runs (8 atoms, 3×3×3 k-mesh, bands at 7 k-points, spin-polarised): 3.6 to 4.0 min each on 16 vCPUs (Intel Xeon).", "PBEsol+U single point, 2 runs (8 atoms, 12 k-points, spin-polarised): 9 to 68 s each on 4 vCPUs (Intel Xeon).", "PBEsol+U search for the lowest filling of the orbitals (8 atoms, 12 k-points, spin-polarised, light settings): 82 s on 4 vCPUs (Intel Xeon).", "Together these used 2.2 vCPU-hours."]}}